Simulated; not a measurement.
{"formula": "SrScMg2In4", "space_group": "R-3m", "property": "electric field gradients and quadrupole couplings", "method": {"name": "r²SCAN", "program": "dft", "known_error": "In our tests on 74 crystals, 83 quadrupole couplings of various elements lay typically 10% from the measured ones, and within 25% four times in five, though small ones can be far off."}, "notes": ["The gradients are for atoms at rest. Vzz is the tensor's principal value of largest size. A coupling is the size of eQVzz/h, for the isotope's tabulated quadrupole moment Q (Stone, IAEA, INDC(NDS)-0833, 2021). A site's number counts its element's sites in the structure's order.", "Spin–orbit coupling is left out, which can move the gradients at and beside In. In our tests it moved some heavy elements' by next to nothing, and Bi's in Bi₂Se₃ by over half."], "caution": "Some of these results are doubtful; see the notes after them.", "values": {"sites": {"Sr": {"Vzz_1e21_V_per_m2": 0.02}, "Sc": {"Vzz_1e21_V_per_m2": -1.61, "asymmetry": 0.0, "isotope": "45Sc", "quadrupole_coupling_size_MHz": 8.58, "highest_NQR_line_MHz": 1.84}, "Mg": {"Vzz_1e21_V_per_m2": 0.86, "asymmetry": 0.0, "isotope": "25Mg", "quadrupole_coupling_size_MHz": 4.12, "highest_NQR_line_MHz": 1.24}, "In1": {"Vzz_1e21_V_per_m2": 9.88, "asymmetry": 0.0, "Vzz_axis": "along c", "isotope": "115In", "quadrupole_coupling_size_MHz": 184, "highest_NQR_line_MHz": 30.7}, "In2": {"Vzz_1e21_V_per_m2": -6.58, "asymmetry": 0.0, "Vzz_axis": "along c (towards a neighbouring Sc)", "isotope": "115In", "quadrupole_coupling_size_MHz": 123, "highest_NQR_line_MHz": 20.5}}}, "structure": {"cell": {"a": 4.836, "c": 31.584}, "sites": [["Sr", "3a", 0, 0, 0], ["Sc", "3b", 0, 0, 0.5], ["Mg", "6c", 0, 0, 0.2335], ["In", "6c", 0, 0, 0.1268], ["In", "6c", 0, 0, 0.3999]], "relaxed_in": "r²SCAN", "starting_structure": "a calculated one from the Alexandria database"}, "ground_state": {"method": "r²SCAN", "program": "dft", "energy_above_hull_meV_per_atom": 102, "magnetic_order": "none"}, "notes_on_the_results": {"notes": ["By Löwdin's projections, In1's p orbital along the axis of Vzz holds 0.77 electrons, and the two across it 0.93 each on average; In2's p orbital along the axis of Vzz holds 0.90 electrons, and the two across it 0.82 each on average. These counts move charge from anions to cations, so they compare only between sites with like neighbours, and to about 0.03 electron. In our tests an imbalance of under 0.2 electron followed the gradient poorly.", "At Sr, Sc and Mg, a coarser mesh of k-points may change the gradient by up to a quarter, or by 0.04 × 10²¹ V/m² where it is small.", "At Sr the asymmetry comes out as 0.00, and 87Sr's coupling and highest NQR line as 0.138 and 0.023 MHz. Only Vzz is given as a value, and it shows only that the gradient is near zero, since in a metal so small a one may be mostly the k-mesh's noise."]}, "run_times": {"this_property": ["r²SCAN single point with electric field gradients, 2 runs (8 atoms): 17 s (968 k-points) and 24 s (2,646 k-points) on 16 vCPUs (Intel Xeon).", "r²SCAN single point (8 atoms, 400 k-points): 40 s on 4 vCPUs (Intel Xeon).", "Together these used 14 vCPU-minutes."]}}